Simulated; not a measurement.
{"formula": "C6H2Ag2N2O4", "space_group": "P4_3", "property": "effective masses", "method": {"name": "r²SCAN+rVV10 without spin–orbit coupling or phonons, as the bare bands' conductivity masses, averaged over each edge's carriers at 300 K", "program": "The DFT code and BoltzTraP2 26.3.1"}, "notes": ["A carrier's mass is the harmonic mean over directions.", "The distance to the next band is the least at one k-point, among the states within 0.1 eV of the edge.", "A density-of-states mass gives the effective density of states at 300 K, and can lie under the conductivity mass where a band isn't parabolic.", "The remaining notes are on the crystal's structure and ground state.", "r²SCAN+rVV10 puts Cu's and Ag's filled d levels too high, so such a compound's gap is typically 0.6 to 1.1 eV too narrow, and can close."], "caution": "Some of these results are doubtful; see the notes after them.", "structure": {"cell": {"a": 7.68, "c": 11.314}, "sites": [["Ag", "4a", 0.056, 0.0783, 0], ["Ag", "4a", 0.3877, 0.4153, 0.069], ["C", "4a", 0.0928, 0.3782, 0.2362], ["C", "4a", 0.0902, 0.6757, 0.7661], ["C", "4a", 0.1159, 0.3032, 0.5146], ["C", "4a", 0.164, 0.3688, 0.8401], ["C", "4a", 0.2124, 0.551, 0.8016], ["C", "4a", 0.2434, 0.4276, 0.5343], ["O", "4a", 0.1254, 0.3571, 0.9488], ["O", "4a", 0.1307, 0.5339, 0.2562], ["O", "4a", 0.1756, 0.2476, 0.7679], ["O", "4a", 0.1911, 0.2651, 0.1902], ["N", "4a", 0.1363, 0.8422, 0.7512], ["N", "4a", 0.3823, 0.5913, 0.8048], ["H", "4a", -0.0201, 0.3387, 0.5086], ["H", "4a", 0.212, 0.5651, 0.5328]], "relaxed_in": "r²SCAN+rVV10", "starting_structure": "a measured one from the Crystallography Open Database"}, "values": {"electron_mass_mₑ": 7.0, "electron_masses_by_direction_mₑ": {"in the ab plane": 7.8, "along c": 5.7}, "electron_density_of_states_mass_mₑ": 5.6, "effective_density_of_conduction_states_at_300_K_per_cm3": 3.3e+20, "conduction_bottom_at": "Γ", "distance_to_the_next_conduction_band_eV": 0.0, "hole_mass_mₑ": 4.2, "hole_masses_by_direction_mₑ": {"in the ab plane": 4.4, "along c": 3.9}, "hole_density_of_states_mass_mₑ": 3.7, "effective_density_of_valence_states_at_300_K_per_cm3": 1.8e+20, "valence_top_at": "Γ", "distance_to_the_next_valence_band_eV": 0.0}, "ground_state": {"method": "r²SCAN+rVV10", "program": "dft", "energy_above_hull_meV_per_atom": 264, "magnetic_order": "none"}, "notes_on_the_results": {"notes": ["The remaining notes are on the crystal's structure and ground state.", "Its volume ends 5% smaller than in the measured structure from which it began."], "on_the_method": {"known_error": "We have no test on bands as narrow as its electrons' and holes', whose masses depend strongly on the functional, and whose real carriers often hop as small polarons."}}, "run_times": {"this_property": ["r²SCAN+rVV10 single point with band energies, 5 runs (64 atoms, 18 k-points): from 20 s (bands at 20 k-points) to 5.6 min (bands at 320 k-points) on 16 vCPUs (AMD EPYC), summing to 13 min.", "BoltzTraP2, band interpolation and Boltzmann transport (64 atoms, 10 bands, 218 irreducible k-points): 3 s on 4 vCPUs (AMD EPYC).", "Together these used 3.4 vCPU-hours."]}}